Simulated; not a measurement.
{"property": "migration barrier, by several methods", "host": "TiO2", "host_structure": "rutile", "defect": "interstitial F", "charge": 1, "unpaired_electrons": 0, "definition": "The highest point of the lowest path that was found on which the guest can travel without end in at least one direction, counted from the defect's lowest form (a form is a relaxed local minimum), at a fixed charge and spin. As for diffusion in equilibrium, the path needn't pass through that form, though a guest that starts there has to get out of it first. The guest may take a host atom's site while that atom stays beside it (within 3.3 Å for the lowest form, unless the path has a lower one, and about 4.5 Å on the way, or 0.3 Å more in the larger cell). It leaves out the energy to form the defect, and any trapping at others. That path is r²SCAN's, for travel along [1 -1 0]. A rough first look in r²SCAN tried the charges +1 and −1. This one was taken as the lowest of those over part of the gap. It needn't be the stable one at a given Fermi level.", "in_every_method": "The structures are r²SCAN's, in fixed supercells on the host's r²SCAN lattice, and the other methods' values are at those. A method shares the doubts of those that it builds on. There is no zero-point, thermal or spin–orbit term, and the two functionals have no added dispersion term. The values are for supercells with no spin polarisation, and a state with opposite moments on two parts of the defect can be lower. A charged cell has a uniform background, and no correction, which would nearly cancel in a barrier.", "check_against_measurements": "The only measured barriers of interstitials in oxides were of H, Li and He in TiO₂, SnO₂ and In₂O₃. The methods agreed far better with each other than with those. The search can miss a lower form or path, which no later method would mend, and a measured barrier can include trapping or be along a harder direction.", "methods": [{"method": "r²SCAN", "program": "dft", "how": "Plane-wave PAW DFT, on the host's r²SCAN lattice, with the supercell fixed and all atoms free. Forms were relaxed from many starts and joined by climbing-image elastic bands, in r²SCAN at 420 eV, in 72 sites with one mean-value k-point. The search then went on from its low forms and hops in 270 sites with one mean-value k-point. In all it took 146 relaxations and 130 bands in r²SCAN. r²SCAN's barrier is from single points on the deciding structures, at 520 eV with 2×2×2 k-points. Those runs were made earlier, and aren't among the times below.", "known_error": "It missed 5 measured barriers in oxides by 0.42 eV on average (at worst 1.16 too low).", "doubts": ["Some of these results are doubtful; see the notes after them."], "barrier_eV": 2.44, "notes_on_the_results": {"doubts": ["At the highest saddle the closed shell isn't the lowest electronic state. With opposite spins free to part, and no net moment, a single point is lower in HSE06, on r²SCAN's structure in the smaller cell, by 0.18 eV; in HSE06, at its own highest saddle in the smaller cell, by 0.07 eV. The barrier as calculated is the closed shell's, and so may be too high, though another hop, which wasn't tested, could limit its fall. That was in the earlier runs, in which HSE06 also relaxed the structures."]}}, {"method": "HSE06", "program": "dft", "how": "r²SCAN's value, plus the change from r²SCAN to HSE06 in self-consistent single points, in 72 sites at 520 eV with one mean-value k-point.", "known_error": "It missed 5 measured barriers in oxides by 0.44 eV on average (at worst 1.17 too low).", "barrier_eV": 2.95}, {"method": "RPA+ on r²SCAN's orbitals", "program": "dft", "how": "r²SCAN's value, plus the change from r²SCAN to exact exchange with random-phase correlation and a local short-range correction, evaluated once on r²SCAN's orbitals. That is for the whole cell of 72 sites at 500 eV, without the cores' correlation, at the one k-point (½, ½, 0).", "known_error": "It missed 5 measured barriers in oxides by 0.47 eV on average (at worst 1.16 too low). Another k-point moved its change by up to 0.24 eV in a test with a small gap, and by 0.03 or less in four others.", "barrier_eV": 2.36, "each_run_with_its_scf": ["11.3 minutes on 32 vCPUs, with 17 GiB", "14.4 minutes on 32 vCPUs, with 17 GiB"]}, {"method": "RPA+ on HSE06's orbitals", "program": "dft", "how": "HSE06's value, plus the change from HSE06 to exact exchange with random-phase correlation and a local short-range correction, evaluated once on HSE06's orbitals. That is for the whole cell of 72 sites at 500 eV, without the cores' correlation, at the one k-point (½, ½, 0).", "known_error": "It missed 5 measured barriers in oxides by 0.47 eV on average (at worst 1.16 too low). Other k-points moved its change by up to 0.05 eV in five hops in Si and Ge.", "barrier_eV": 2.47, "each_run_with_its_scf": ["15.0 minutes on 32 vCPUs, with 22 GiB", "12.8 minutes on 32 vCPUs, with 22 GiB"]}, {"method": "CCSD(T) embedded in RPA+", "program": "dft", "how": "The value in RPA+ on HSE06's orbitals, plus the change when coupled cluster with singles, doubles and perturbative triples replaces it for 62 electrons on and around 1 F, 3 O and 4 Ti, in the same cell and at the same k-point. It keeps about 8 to 11 virtual natural orbitals for each occupied one, with an MP2 correction for more. The rest of the crystal stays in RPA+.", "known_error": "It missed 5 measured barriers in oxides by 0.46 eV on average (at worst 1.13 too low). A larger region or more virtual orbitals moved it by up to 0.03 eV in five simple closed-shell hops.", "doubts": ["Some of these results are doubtful; see the notes after them."], "barrier_eV": 2.57, "each_run_with_its_scf_and_rpa": ["37.5 minutes on 32 vCPUs, with 36 GiB", "38.7 minutes on 32 vCPUs, with 42 GiB"], "notes_on_the_results": {"doubts": ["A doubles amplitude reaches 0.20, so one determinant may be a poor start."]}}], "warnings_in_those_runs": {"correlation_precision": "With these settings, the correlated method runs partly below double precision."}, "structures": {"about": "r²SCAN's places in the smaller cell, in Å, of the atoms near the change, at the minimum and then at the saddle, where like atoms are paired by nearness. The saddle needn't lie beside the minimum, so the arrows needn't show a single hop, and an atom's periodic image may be nearer to the guest than the place that is shown. A star marks CCSD(T)'s region.", "unit_cell_ang": [[4.597, 0.0, 0.0], [0.0, 4.597, 0.0], [0.0, 0.0, 2.953]], "supercell_ang": [[9.194, 0.0, 0.0], [0.0, 9.194, 0.0], [4.597, 4.597, 8.86]], "atoms": ["F* 0.00 0.00 0.00 → 0.76 -1.16 0.10", "O* -0.93 1.82 1.15 → -0.23 0.32 0.10", "O* -0.28 2.91 1.82 → -0.63 2.55 1.57", "O* 1.67 -2.56 0.10 → 1.76 -2.65 0.10", "Ti* -1.42 3.43 0.09 → -1.63 3.48 0.11", "Ti* 0.89 1.14 1.64 → 0.77 1.29 1.64", "Ti* 0.86 1.17 -1.49 → 0.77 1.29 -1.43", "Ti* -1.63 -1.30 0.09 → -1.50 -1.33 0.09", "Ti 3.12 -1.21 0.14 → 3.03 -1.00 0.11", "O -0.66 -2.09 -1.40 → -0.75 -2.17 -1.44", "O 2.20 -0.25 -1.37 → 2.27 -0.15 -1.44", "O -0.63 -2.05 1.57 → -0.75 -2.17 1.64", "O 2.17 -0.27 1.57 → 2.27 -0.16 1.64", "O -3.06 2.09 0.05 → -2.93 2.04 0.10", "O 1.62 2.01 0.10 → 1.67 2.03 0.10", "O -2.42 -0.28 1.54 → -2.43 -0.28 1.56", "O -0.12 0.25 3.06 → -0.11 0.22 3.02", "O -0.61 2.52 -1.40 → -0.63 2.55 -1.37", "O -2.41 -0.26 -1.35 → -2.42 -0.28 -1.36", "Ti -1.70 3.52 3.17 → -1.58 3.43 3.09", "O -2.93 2.06 3.05 → -2.93 2.03 3.04", "O -0.12 0.25 -2.85 → -0.11 0.22 -2.82", "Ti 0.78 -3.43 1.61 → 0.75 -3.62 1.64", "Ti 0.78 -3.45 -1.38 → 0.76 -3.62 -1.44", "O -2.44 4.29 1.56 → -2.44 4.35 1.58", "Ti -3.84 1.18 1.56 → -3.78 1.08 1.58"]}, "run_times": ["r²SCAN single point, in the DFT code, 2 runs (73 atoms): 7 to 8 s each on 16 vCPUs (AMD EPYC).", "HSE06 single point, in the DFT code, 2 runs (73 atoms): 29 to 31 s each on 16 vCPUs (AMD EPYC).", "RPA+ single point on r²SCAN's orbitals, in the DFT code, 2 runs (73 atoms): 683 to 868 s each on 32 vCPUs (AMD EPYC).", "RPA+ single point on HSE06's orbitals, in the DFT code, 2 runs (73 atoms): 768 to 899 s each on 32 vCPUs (AMD EPYC).", "CCSD(T) within RPA+ single point on HSE06's orbitals, in the DFT code, 2 runs (73 atoms): 2,254 to 2,326 s each on 32 vCPUs (AMD EPYC)."]}